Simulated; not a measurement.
{"formula": "Na5Co2O5", "space_group": "C2/c", "property": "refractive index and optical absorption", "method": {"name": "r²SCAN+U by independent particles, moved to HSE06's gap, without excitons, local fields, phonons or spin–orbit coupling", "program": "dft", "known_error": "We have no test on magnets, and in our tests on 54 other crystals with direct gaps over 1.2 eV, it missed the refractive index measured below the gap by 3% on average."}, "notes": ["In a magnet one shift for all transitions is crude, and those within an ion's own shell, which colour many such crystals, are missing.", "The onsets share the error of HSE06's gap. In our tests on 44 magnetic insulators of 3d metals, HSE06 missed the measured gap, mostly an edge of absorption, by 0.7 eV on average, and was usually too wide.", "The remaining notes are on the crystal's structure and ground state.", "In our tests on oxides, the gap in r²SCAN with a U missed measured ones by 0.5 eV on average, and was about as often too wide as too narrow.", "r²SCAN+U can choose the wrong magnetic order, or give one to a crystal that really has none."], "values": {"refractive_index_at_long_wavelengths": 1.79, "electronic_permittivity": 3.21, "refractive_index_at_589_nm": 1.87, "refractive_index_at_589_nm_by_polarisation": {"along c": 1.79, "along b": 1.87, "perpendicular to the bc plane": 1.95}, "birefringence_at_long_wavelengths": 0.115, "birefringence_at_589_nm": 0.162, "abbe_number": 12, "onset_of_direct_absorption_at_1_per_μm_eV": 3.03, "onset_above_band_gap_eV": 0.06, "onset_of_direct_absorption_at_10_per_μm_eV": 3.38, "direct_absorption_at_589_nm_per_μm": 0, "efficiency_of_an_ideal_solar_cell_0.5_μm_thick_by_direct_absorption_percent": 4.0}, "structure": {"cell": {"a": 14.818, "b": 8.037, "c": 11.397, "beta": 105.24}, "sites": [["Na", "8f", 0.0125, 0.1104, 0.1243], ["Na", "8f", 0.1054, 0.1695, 0.789], ["Na", "8f", 0.106, 0.4049, 0.3111], ["Na", "8f", 0.162, 0.3322, 0.0374], ["Na", "8f", 0.1983, 0.0927, 0.5162], ["Co", "8f", 0.0509, 0.3637, 0.5567], ["Co", "8f", 0.2362, 0.1215, 0.269], ["O", "8f", 0.0046, 0.179, 0.9103], ["O", "8f", 0.0217, 0.4181, 0.108], ["O", "8f", 0.1255, 0.1122, 0.3093], ["O", "8f", 0.176, 0.3693, 0.5691], ["O", "8f", 0.2225, 0.37, 0.8666]], "relaxed_in": "r²SCAN+U (U = 2.3 eV on Co)", "starting_structure": "a calculated one from the Materials Project"}, "ground_state": {"method": "r²SCAN+U", "program": "dft", "energy_above_hull_meV_per_atom": 4, "magnetic_order": "antiferromagnetic"}, "notes_on_the_results": {"notes": ["Every transition is moved up by 1.09 eV, which makes the least direct gap 3.03 eV, as in HSE06. The band gap in HSE06 is 2.97 eV, and without phonons nothing is absorbed between the two.", "The transition across r²SCAN+U's least direct gap, at Γ, is weak: its Kane energy 2|p|²/m is 0.05 eV, as a mean over polarisations. That is summed over the 2 transitions within about 0.03 eV of the lowest. The first transition at that point whose mean Kane energy is 1 eV or more lies 2.60 eV higher.", "Some polarisation reaches 1 per μm at 3.03 eV, and at 3.42 eV all of them do, a spread of 0.39 eV. The first polarisation lies nearly perpendicular to the bc plane and the last at 20° from c, 67° apart.", "Up to 10 eV, the mean ε₂, smoothed by 0.1 eV, has peaks of 0.93 at 3.3 eV, 3.1 at 5.6 eV and 3.1 at 6.2 eV.", "The mean indices, the absorption, its onsets and the efficiency are from n and k averaged over the three principal polarisations, whose permittivities are the eigenvalues of the complex tensor. The electronic permittivity is the mean of those eigenvalues in the static limit, and so needn't be the mean index squared.", "Sunlight (AM1.5G) offers 2.0 mA/cm² above the band gap of 2.97 eV, of which a film 500 nm thick on a mirror, with no reflection at its front, absorbs 1.6 by direct transitions. With only the radiative loss of a perfect absorber with that gap, a film's efficiency would be 4.0%."]}, "run_times": {"this_property": ["HSE06 single point with band energies (48 atoms, 15 k-points, bands at 6 k-points, spin-polarised): 2.2 min on 32 vCPUs (AMD EPYC).", "r²SCAN+U single point with independent-particle optics (48 atoms, 72 k-points, 36-point k-mesh for the optics, 399 bands, k·p interpolation between the k-points, spin-polarised): 4.1 min on 16 vCPUs (AMD EPYC).", "r²SCAN+U single point with independent-particle optics (48 atoms, 72 k-points, 1 k-point for the optics, 108 empty bands, spin-polarised): 5.8 min on 16 vCPUs (AMD EPYC).", "Together these used 3.8 vCPU-hours."]}}